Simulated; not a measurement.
{"subject": "InGaZnO₄ with Ti on 6.25% of the In sites (7.7×10²⁰ cm⁻³)", "series": ["Dopants on 6.25% of the In sites of InGaZnO₄ (7.7×10²⁰ cm⁻³)", "Ti on In in InGaZnO₄"], "host": {"name": "InGaZnO₄", "space_group": "R3m", "conventional_vectors_ang": {"a": [-1.655, 2.867, 0.0], "b": [3.311, 0.0, 0.0], "c": [0.0, 0.0, -25.765]}, "about": "Its lattice was relaxed beforehand in our DFT code, with r²SCAN. It's a crystal with its Ga and Zn in separate layers. Real IGZO has those mixed, and in transistors is mostly amorphous.", "conduction_edge_at": "Γ", "valence_edge_at": "0.33 of the way from Γ to Z"}, "cell": {"about": "One neutral dopant in a periodic cell with the undoped lattice, so the dopants form an ordered array, all of them substitutional, with no pairs, clusters or compensating defects. It doesn't show whether so much can be dissolved, or how much of it would be active in a real sample. In particular, one neutral dopant can't form a negative DX centre by taking another's electron.", "formula": "Zn16In15Ga16O64Ti", "nearest_dopants_apart_ang": 11.5, "vectors_ang": [[-6.621, 3.823, 8.588], [6.621, 3.823, 8.588], [0.0, 7.646, -8.588]]}, "structure": {"method": "r²SCAN in VASP 6.6.1 (our patched build), on a k-mesh of 3×3×3, through Γ, with our own optimiser. PBEsol first relaxed 6 starts with no symmetry in a cell of 63 atoms: the dopant on its site, with its neighbours moved out or in, with a bond broken in either of two ways, and shaken. r²SCAN then relaxed the lowest few there, each with the symmetry that it nearly had, and the best once more with no symmetry and a bond stretched. The lowest, and up to three others that might be lower at this concentration, were then relaxed in this cell. A form with less symmetry is taken only if it's lower by about 0.03 eV. In r²SCAN, a dopant whose valence differs from the replaced atom's began with a moment, and unless one is given lost it, or was lower without it. A hybrid's own relaxation, which wasn't run, might trap a carrier that this leaves free.", "site": "In site, beside 6 O", "point_group": "3m", "keeps_the_site's_symmetry": true, "dopant's_move_ang": 0.09, "bonds_ang": ["O 1.960", "O 1.960", "O 1.960", "O 2.078", "O 2.078", "O 2.078"], "the_replaced_atom's_bonds_ang": ["O 2.185", "O 2.185", "O 2.185", "O 2.191", "O 2.191", "O 2.191"], "atoms_near_the_dopant_ang": ["Ti 0.000 0.000 0.000", "O 1.487 0.859 0.944", "O 0.000 -1.717 0.944", "O -1.487 0.859 0.944", "O 1.507 -0.870 -1.135", "O 0.000 1.740 -1.135", "O -1.507 -0.870 -1.135", "O 0.000 0.000 -3.239", "In 1.638 2.858 -0.121", "In -1.656 -2.848 -0.121", "In -1.638 2.858 -0.121", "In -3.294 -0.010 -0.121", "In 1.655 -2.848 -0.121", "In 3.294 -0.010 -0.121", "Zn 1.643 0.949 2.949", "Zn 0.000 -1.897 2.949", "Zn -1.643 0.949 2.949", "O 0.000 0.000 3.517", "Ga 1.640 -0.947 -3.120", "Ga 0.000 1.894 -3.120", "Ga -1.640 -0.947 -3.120", "O 3.278 -1.892 0.951", "O 0.000 3.785 0.951", "O -3.278 -1.892 0.951", "O 3.285 1.896 -1.139", "O 0.000 -3.793 -1.139", "O -3.285 1.896 -1.139"]}, "lattice_strain": {"method": "r²SCAN in VASP 6.6.1 (our patched build): the doped cell's stress, less the undoped cell's and corrected for the plane waves' cutoff and the forces left on its atoms, over the host's stiffness. This is the strain that would free the cell, to first order, averaged over the dopant's orientations. It includes the free carriers' own effect. The bands below are at the undoped lattice, and the gap's further change is the undoped host's under this strain, in r²SCAN.", "known_error": "Against measured lattices, for 17 dopants in Si, Ge, diamond, GaAs, GaSb and two oxides, the median error in the strain over the dopants' density was 0.25 Å³, or 9%, with every sign right, which passed our check. In those oxides, Nb's in SrTiO₃ was 1% too large, and Sn's in In₂O₃ 37% too small. It has no layered host.", "mean_linear_strain_percent": -0.047, "by_axis_percent": {"across c": -0.121, "along c": 0.101}, "linear_strain_over_the_dopants'_density_ang3": -0.61, "gap's_further_change_eV": 0.002}, "bands": {"method": "Each method is a self-consistent run in VASP 6.6.1 (our patched build) on the structure above, with a Gaussian smearing of 0.08 eV and no spin–orbit coupling. Our own script unfolds its orbitals by projecting them on the host's Bloch states. A doped cell's band edge is where most of the weight of the host's edge state has gone, so the dopant's own states may lie in the gap beyond it. Where the dopant splits degenerate states, an edge or valley is the mean of those that fold onto one k-point of the cell. Changes are from the same cell with no dopant, and an edge's own shift is against the mean potential at the cores of the host's atoms beyond the dopant's neighbours. A share on an atom is that of the weight within all the atoms' spheres. Carriers count as free where over half of their orbital (or 35%, if that gives a whole number of them) lies on the host's few states nearest the edge, or nearly all on its nearest dozen, and the edge itself holds some. Two filled orbitals that share one such state evenly count as one. The plane waves reach 430 eV, with the PAW files Ga_d_GW, In_d_GW, O_GW, Ti_sv and Zn_GW. The undoped host's Fermi surface for that many carriers comes from fine k-meshes of its primitive cell, in the same method, at 0 K, and gives the rigid bands' values. The unfolded band's shift and slope at one pair of k-points then give the values with the dopant, and those with the same carriers in a uniform background in its place. Those points lie away from the array's Bragg planes, on HSE06's surface for the nearest of 0.5, 1, 2 or 3 carriers in the cell. An ordered array also slows an orbital just by mixing in the host's states that it folds nearby, as a random alloy wouldn't. So the slope is divided by that which the same mixture of up to 14 of the nearest would have in the rigid bands. The Fermi level and the edges keep the array's repulsion between those states, except among nearly level ones, whose mean is taken. The optical mass is ne²/ε₀ωp², with ωp unscreened, so a measured plasma edge lies lower by about √ε∞. It has no enhancement by phonons. None of these functionals has the carriers' dynamical screening, which narrows a real doped crystal's gap, and only the hybrid has part of their exchange. The absorption edge is the lowest vertical transition that the carriers don't block, whether or not it's allowed, with no excitons or band tails. The band that holds no carriers is taken to shift as its edge does. The array folds host states near the conduction edge onto each other, and the dopant's self-consistent potential mixes them. The scattering potential is the root-mean-square matrix element between those that first become nearly level, about 1.09 eV from the edge and 0.60 Å⁻¹ apart, times the cell's volume. Where a second band is nearly level at the same wavevector, the mean includes the element with it too, which may be zero by symmetry. In the Born approximation the rate of scattering between them goes as its square. It isn't a mobility, and says nothing of scattering between other states. It's left out where the dopant mixes them strongly with further levels. Levels are from the doped cell's valence edge, and their ranges are over the k-points that were run. The dopant's own are the states with over a quarter of their weight on it, within the energies that were looked at.", "known_error": "The masses missed our check against measured plasma energies: for 10 pairs of host and dopant, HSE06's median error was 32%, and the meta-GGAs' 19 to 34%. In HSE06, Mo in In₂O₃ got no mass, and counts as a miss. P in Ge was within 1%, Sn in In₂O₃ about 10% too light, C in GaAs 45% too heavy, and Nb in SrTiO₃ 65% too light. Two labs' masses for Al in ZnO themselves differ by a factor of 1.8. The rise of the absorption edge, or of the Fermi level over the valence edge, missed our check: for 10 donors in oxides and GaN, HSE06's was always above the measured one, by a median of 0.24 eV, or 82%, and the meta-GGAs' by 0.23 to 0.29 eV. It had the right order in 39 of the 41 pairs of one lab's samples that differ by over 0.05 eV. The gap's narrowing by carriers missed our check: for Si in β-Ga₂O₃ and Zn in GaAs, HSE06 gave only about 12% of that inferred from measurements, and the meta-GGAs about 5%. Which of a dopant's carriers are bound, and its own levels, weren't checked against measurements, and one dopant in a cell can't be a mixture of charge states. Mo on 6.25% of In₂O₃'s In sites has no free electrons here in HSE06, though measured Mo-doped films have 2 to 5×10²⁰ cm⁻³. In our tests on F in ZnO and Al in Si, a cutoff of 620 eV with finer grids moved the meta-GGAs' change of gap, Fermi level and mass by at most 1%. For Al in 54 atoms of Si, a finer k-mesh moved HSE06's by 3%, 1% and under 1%. The array's shape matters. For 147 dopants in two shapes of cell, scaled to one concentration, r²SCAN's change of gap differed by a median of 0.012 eV (28% of it), and for one in ten by over 0.04 eV, or more than its own size. Between two shapes of cell, for 120 donors and acceptors in r²SCAN, the dopant's effect on the Fermi level differed by a median of 0.006 eV (2% of its depth), and for one in ten by over 0.04 eV (9%). Its effect on the mass differed by under 4% of the mass for nine in ten.", "r²SCAN, a meta-GGA": {"k_mesh": "3×3×3, through Γ", "spin": "It was run without spin.", "outcome": "Each dopant gives 1 free electron to the host's conduction band, or 7.7×10²⁰ cm⁻³.", "undoped_gap_eV": 1.746, "gap_change_eV": 0.017, "conduction_edge": {"shift_eV": 0.028, "weight_kept_percent": 98, "on_the_dopant_percent": 0.9}, "valence_edge": {"shift_eV": 0.011, "weight_kept_percent": 98, "on_the_dopant_percent": 0.0}, "free_electrons": {"undoped_in_a_uniform_background": {"gap_change_eV": -0.001, "fermi_level_above_the_conduction_edge_eV": 1.003, "absorption_edge's_rise_eV": 1.003, "optical_mass_in_electron_masses": 0.389, "unscreened_plasma_energy_eV": 1.65}, "undoped_with_rigid_bands": {"fermi_level_above_the_conduction_edge_eV": 1.0, "absorption_edge's_rise_eV": 1.001, "optical_mass_in_electron_masses": 0.39, "optical_mass_by_axis": {"across c": 0.388, "along c": 0.394}, "unscreened_plasma_energy_eV": 1.65, "states_at_the_fermi_level_per_eV_cm3": 1.5e+21}}, "dopant's_own_levels": [{"shell": "d", "lies": "in the conduction band", "mean_eV": 2.77, "range_eV": [2.76, 2.78], "filled_percent": 0, "on_the_dopant_percent": 81}, {"shell": "d", "lies": "in the conduction band", "mean_eV": 2.87, "range_eV": [2.78, 2.98], "filled_percent": 0, "on_the_dopant_percent": 79}, {"shell": "d", "lies": "in the conduction band", "mean_eV": 4.92, "range_eV": [4.83, 5.04], "filled_percent": 0, "on_the_dopant_percent": 44}], "energies_looked_at_eV": [-1.1, 5.3], "notes": ["We couldn't follow the unfolded band at the sampled k-points, where the dopant mixes strongly with it or another band crosses it, so it's given no Fermi level or mass."]}, "TASK, a meta-GGA made for band gaps": {"k_mesh": "3×3×3, through Γ", "spin": "It was run without spin.", "outcome": "States that aren't host-like lie at the Fermi level and pin it, so each dopant gives about 0.71 free electrons to the host's conduction band, or 5.4×10²⁰ cm⁻³. That is our estimate of what the band holds once it has one Fermi level with those states, whose own levels are held fixed. The run's coarse k-mesh counts 0.93. It's more sensitive still to the dopant's bonds, which are r²SCAN's in every method. ", "undoped_gap_eV": 2.672, "gap_change_eV": 0.0, "conduction_edge": {"shift_eV": 0.009, "weight_kept_percent": 98, "on_the_dopant_percent": 1.0}, "valence_edge": {"shift_eV": 0.01, "weight_kept_percent": 99, "on_the_dopant_percent": 0.0}, "free_electrons": {"with_the_dopant": {"fermi_level_above_the_conduction_edge_eV": 0.758, "fermi_level_above_the_valence_edge_eV": 3.43, "absorption_edge's_rise_eV": 0.76}, "undoped_with_rigid_bands": {"fermi_level_above_the_conduction_edge_eV": 0.758, "absorption_edge's_rise_eV": 0.761, "optical_mass_in_electron_masses": 0.375, "optical_mass_by_axis": {"across c": 0.372, "along c": 0.382}, "unscreened_plasma_energy_eV": 1.41, "states_at_the_fermi_level_per_eV_cm3": 1.3e+21}}, "scattering_potential_for_electrons_eV_ang3": 78.0, "dopant's_own_levels": [{"shell": "d", "lies": "in the conduction band", "mean_eV": 3.41, "range_eV": [3.3, 3.44], "filled_percent": 18, "on_the_dopant_percent": 76}, {"shell": "d", "lies": "in the conduction band", "mean_eV": 3.52, "range_eV": [3.44, 3.54], "filled_percent": 0, "on_the_dopant_percent": 84}, {"shell": "d", "lies": "in the conduction band", "mean_eV": 5.58, "range_eV": [5.5, 5.8], "filled_percent": 0, "on_the_dopant_percent": 55}], "energies_looked_at_eV": [-1.1, 6.2], "notes": ["We couldn't follow the unfolded band at the sampled k-points, where the dopant mixes strongly with it or another band crosses it, so it's given no mass, and its Fermi level takes the host's band as rigid beyond the edge."]}, "LAK, a meta-GGA made for gaps and bonding": {"k_mesh": "3×3×3, through Γ", "spin": "It was run without spin.", "outcome": "The run's coarse k-mesh counts 1.00 free electrons for each dopant, but our finer estimate is unreliable here, so they are given no number, Fermi level or mass.", "undoped_gap_eV": 1.978, "gap_change_eV": 0.019, "conduction_edge": {"shift_eV": 0.03, "weight_kept_percent": 98, "on_the_dopant_percent": 0.9}, "valence_edge": {"shift_eV": 0.011, "weight_kept_percent": 99, "on_the_dopant_percent": 0.0}, "dopant's_own_levels": [{"shell": "d", "lies": "in the conduction band", "mean_eV": 2.92, "range_eV": [2.91, 2.93], "filled_percent": 0, "on_the_dopant_percent": 84}, {"shell": "d", "lies": "in the conduction band", "mean_eV": 3.05, "range_eV": [2.93, 3.18], "filled_percent": 0, "on_the_dopant_percent": 81}, {"shell": "d", "lies": "in the conduction band", "mean_eV": 5.08, "range_eV": [4.99, 5.26], "filled_percent": 0, "on_the_dopant_percent": 48}], "energies_looked_at_eV": [-1.1, 5.5]}, "no_result": {"HSE06": "It wasn't run in this cell."}, "agreement": "The methods that give one disagree on the number of free carriers. At the undoped lattice the gap widens in r²SCAN and LAK, and changes by no more than 0.01 eV in TASK."}, "run_times": ["PBEsol relaxation of a doped cell in VASP, 6 runs (63 atoms): 490 to 1,572 s each on 8 vCPUs (AMD EPYC, Intel Xeon).", "r²SCAN relaxation of a doped cell in VASP, 12 runs (63 to 112 atoms): 1,396 to 10,162 s each on 32 vCPUs (AMD EPYC, Intel Xeon).", "r²SCAN bands of the doped cell in VASP (112 atoms): 985 s on 32 vCPUs (AMD EPYC).", "r²SCAN bands of the undoped cell in VASP (112 atoms): 1,329 s on 32 vCPUs (Intel Xeon).", "r²SCAN bands of the undoped cell with carriers in a uniform background in VASP (112 atoms): 1,928 s on 32 vCPUs (AMD EPYC).", "TASK bands of the doped cell in VASP (112 atoms): 2,965 s on 32 vCPUs (AMD EPYC).", "TASK bands of the undoped cell in VASP (112 atoms): 3,031 s on 32 vCPUs (AMD EPYC).", "TASK bands of the undoped cell with carriers in a uniform background in VASP (112 atoms): 2,335 s on 32 vCPUs (AMD EPYC).", "LAK bands of the doped cell in VASP (112 atoms): 1,584 s on 32 vCPUs (Intel Xeon).", "LAK bands of the undoped cell in VASP (112 atoms): 1,080 s on 32 vCPUs (Intel Xeon).", "LAK bands of the undoped cell with carriers in a uniform background in VASP (112 atoms): 1,717 s on 32 vCPUs (AMD EPYC).", "r²SCAN stress of the doped cell in VASP (112 atoms): 2,605 s on 32 vCPUs (AMD EPYC).", "r²SCAN stress of the undoped cell in VASP (112 atoms): 1,818 s on 32 vCPUs (AMD EPYC)."]}